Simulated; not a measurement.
{"formula": "Pt2Bi2Te", "space_group": "P2_1/m", "property": "electric field gradients and quadrupole couplings", "method": {"name": "r²SCAN+rVV10", "program": "dft", "known_error": "These runs use's own PAW data, which differ from the ground state's."}, "notes": ["Spin–orbit coupling is left out, which can move the gradients at and beside Pt, Bi and Te. In our tests it moved some heavy elements' by next to nothing, and Bi's in Bi₂Se₃ by over half."], "caution": "Some of these results are doubtful; see the notes after them.", "structure": {"cell": {"a": 5.326, "b": 4.081, "c": 11.889, "beta": 102.02}, "sites": [["Pt", "2e", 0.1677, 0.25, 0.0373], ["Pt", "2e", 0.8119, 0.25, 0.6204], ["Bi", "2e", 0.2794, 0.25, 0.5443], ["Bi", "2e", 0.4924, 0.25, 0.8815], ["Te", "2e", 1.0243, 0.25, 0.2377]], "relaxed_in": "r²SCAN+rVV10", "starting_structure": "a calculated one from the Alexandria database"}, "values": {"sites": {"Pt1": {"Vzz_1e21_V_per_m2": -3.51, "asymmetry": 0.94}, "Pt2": {"Vzz_1e21_V_per_m2": 16.8, "asymmetry": 0.32}, "Bi1": {"Vzz_1e21_V_per_m2": 20.4, "asymmetry": 0.45, "Vzz_axis": "towards a neighbouring Pt", "isotope": "209Bi", "quadrupole_coupling_size_MHz": 208, "highest_NQR_line_MHz": 34.1}, "Bi2": {"Vzz_1e21_V_per_m2": -12.7, "asymmetry": 0.4, "Vzz_axis": "at 52° to its shortest bond (to Pt)", "isotope": "209Bi", "quadrupole_coupling_size_MHz": 130, "highest_NQR_line_MHz": 21.4}, "Te": {"Vzz_1e21_V_per_m2": 20.2, "asymmetry": 0.37}}}, "ground_state": {"method": "r²SCAN+rVV10", "program": "dft", "energy_above_hull_meV_per_atom": 96, "magnetic_order": "none"}, "notes_on_the_results": {"notes": ["The gradients are for atoms at rest. Vzz is the tensor's principal value of largest size. A coupling is the size of eQVzz/h, for the isotope's tabulated quadrupole moment Q (Stone, IAEA, INDC(NDS)-0833, 2021, and for Bi arXiv:2503.19488). A site's number counts its element's sites in the structure's order.", "By Löwdin's projections in the DFT code, Bi1's p orbital along the axis of Vzz holds 0.96 electrons, and the two across it 1.05 each on average; Bi2's p orbital along the axis of Vzz holds 1.02 electrons, and the two across it 0.96 each on average. These counts move charge from anions to cations, so they compare only between sites with like neighbours, and to about 0.03 electron. In our tests an imbalance of under 0.2 electron followed the gradient poorly.", "The gradient at Pt1 and Pt2 is what is left of large parts that cancel.", "At Pt1, Pt2 and Te, a coarser mesh of k-points may change the gradient by up to a quarter, or by 0.04 × 10²¹ V/m² where it is small.", "We haven't compared a gradient at Pt1 and Pt2 with measurement, so the known error doesn't cover it.", "Where the asymmetry is near 1, Vzz's sign and axis say little."]}, "run_times": {"this_property": ["r²SCAN+rVV10 single point with electric field gradients (10 atoms, 1,560 k-points): 1.9 min on 16 vCPUs (Intel Xeon).", "r²SCAN+rVV10 single point with electric field gradients on a coarser k-mesh as a check (10 atoms, 768 k-points): 2.3 min on 4 vCPUs (Intel Xeon).", "r²SCAN+rVV10 single point (10 atoms, 324 k-points): 26 s on 16 vCPUs (Intel Xeon).", "Together these used 47 vCPU-minutes."]}}